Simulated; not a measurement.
{"formula": "Sc3Mo2Si3", "space_group": "P6_3/mcm", "property": "orbital make-up of the electronic states", "method": {"name": "r²SCAN, with Löwdin's projections of the states", "program": "our DFT code", "known_error": "In our tests on 61 crystals, our DFT code and VASP agreed within 0.05 eV on a centre and 1 point on a share nine times in ten, but another choice of orbitals often changes a share by 10 to 60% of itself, and typically moves a centre by 0.1 eV, or by 0.3 for an early metal's d and 0.7 for a metal's p."}, "notes": ["Our DFT code projects the states on free atoms' orbitals, made orthogonal by Löwdin's method, and our own script averages over energy, so counts and shares are approximate.", "A shell's centre is the mean energy of the middle 80% of its filled states, over all its element's atoms, and its marks are the means around their 10% and 90% points. Its count includes its share of the bonds, so a formally empty shell has one too.", "Energies are from the Fermi level, and states are counted down to −17 eV. A shell may have gaps between its marks, so its centre is a mean and needn't be a level. Weight in a distant band can pull a mark far out, and the centre too.", "Densities of states are of both spins, and are converged to about 5%, except beside narrow peaks and in dips. Those at the Fermi level are averaged over about 0.1 eV, so beside a steep edge they take in its tail.", "The rest of the states lies in shells that aren't named, such as most elements' outer s, or in no orbital, as between the atoms. Most metals' empty p shells aren't projected on, so their neighbours' counts and shares take in part of that weight.", "The d shell of Sc is wide enough to take in part of the neighbours' states, so its weight in the filled states and at the Fermi level can be too high."], "values": {"filled_shells": {"Sc 3d": {"electrons_per_atom": 2.0, "centre_eV": -1.56, "lower_mark_eV": -5.5, "upper_mark_eV": -0.2}, "Mo 4d": {"electrons_per_atom": 5.4, "centre_eV": -2.47, "lower_mark_eV": -5.4, "upper_mark_eV": -0.6}, "Si 3p": {"electrons_per_atom": 3.0, "centre_eV": -3.03, "lower_mark_eV": -5.2, "upper_mark_eV": -1.2}}, "states_at_the_fermi_level_per_eV_per_atom": 0.46, "mean_states_per_eV_per_atom_in_ranges_from_the_fermi_level": {"−1.5 to 0 eV": 0.74, "−0.3 to 0 eV": 0.69, "0 to 0.3 eV": 0.32, "0 to 1.5 eV": 0.52}, "shares_at_the_fermi_level_percent": {"Sc 3d": 45, "Mo 4d": 38, "Si 3p": 8, "the rest": 8}, "states_at_the_fermi_level_per_eV_per_atom_of_its_element": {"Sc 3d": 0.55, "Mo 4d": 0.69, "Si 3p": 0.1}}, "structure": {"cell": {"a": 7.688, "c": 5.258}, "sites": [["Sc", "6g", 0.2495, 0, 0.25], ["Mo", "4d", "1/3", "2/3", 0], ["Si", "6g", 0.6008, 0, 0.25]], "relaxed_in": "r²SCAN", "starting_structure": "a calculated one from the Alexandria database"}, "ground_state": {"method": "r²SCAN", "program": "our DFT code", "energy_above_hull_meV_per_atom": 21, "magnetic_order": "none"}, "notes_on_the_results": {"notes": ["Within 1.5 eV of the Fermi level the density of states, per eV and atom and averaged over about 0.1 eV, is highest (0.94) at −0.80 eV. It stays above half of that from −2.28 to −0.58 eV, which reaches beyond those 1.5 eV. Within 1.5 eV of the Fermi level it is lowest (0.33) at +0.15 eV."]}, "run_times": {"this_property": ["Our DFT code, r²SCAN single point with density of states (16 atoms, 252 k-points, 1,300-point k-mesh for the density of states): 19 s on 16 vCPUs (AMD EPYC)."]}}